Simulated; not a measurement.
{"material": "amorphous C₄₆H₃₂Si₁₂B₁₀ at 2.359 g/cm³", "nominal_atomic_percent": {"B": 10.0, "C": 46.0, "H": 32.0, "Si": 12.0}, "how_its_cells_were_made": "Learned potentials (NEPs) cooled 6 melts of about 129 atoms (starting temperature 3800 to 4000 K) at 8.5 to 560 K/ps, at the stated density. Of several coolings of each, the amorphous one of lowest energy was annealed by the learned potential PET-MAD. The amorphous ones were 6 from the NEP fitted to PBEsol. VASP, in r²SCAN+rVV10 without spin, then relaxed each glass's atoms at 0 K. Springs hindered gas molecules from forming while it was hot. The density is an input. So fast a quench leaves far more dangling bonds than a real film has, and the composition may really crystallise or unmix.", "cell": "Number 5 of 6. One cell's values scatter about the glass's.", "atoms_in_the_cell": {"B": 12, "C": 60, "H": 42, "Si": 16}, "structure": {"method": "A learned potential's quench, last relaxed in r²SCAN+rVV10 by our DFT code.", "cubic_cell_side_angstrom": 9.812, "positions_angstrom": {"B": [[2.28, 5.77, 4.77], [5.01, 3.53, 9.09], [3.9, 3.33, 7.53], [5.88, 9.13, 3.14], [3.57, 4.09, 4.29], [7.36, 8.51, 8.43], [3.61, 9.35, 4.28], [1.36, 8.0, 5.12], [0.57, 3.34, 3.48], [7.45, 9.42, 1.35], [4.69, 0.57, 2.24], [3.12, 2.26, 6.2]], "C": [[8.51, 6.03, 3.69], [6.86, 9.25, 9.78], [7.74, 4.83, 9.6], [9.53, 0.71, 5.02], [8.4, 6.05, 2.18], [3.02, 9.38, 7.85], [7.34, 9.79, 7.31], [8.46, 0.56, 2.03], [5.31, 4.65, 0.31], [0.02, 3.64, 6.09], [5.55, 9.62, 9.71], [5.45, 5.96, 2.64], [9.75, 0.07, 7.59], [9.27, 2.61, 8.18], [8.49, 1.6, 8.98], [1.98, 6.99, 3.99], [3.87, 5.51, 5.01], [4.15, 7.33, 8.76], [9.71, 8.07, 5.82], [7.26, 3.54, 2.56], [6.41, 4.37, 6.89], [2.27, 9.2, 5.07], [8.43, 0.49, 8.02], [2.61, 3.09, 5.05], [6.24, 6.59, 5.76], [0.32, 1.05, 6.43], [6.47, 5.69, 0.01], [0.04, 8.38, 7.36], [3.18, 4.74, 7.24], [4.89, 8.46, 4.19], [4.18, 5.36, 6.4], [3.56, 0.81, 3.41], [2.18, 2.05, 1.73], [3.28, 8.99, 0.56], [8.73, 7.7, 8.24], [6.99, 8.36, 2.36], [9.78, 2.42, 6.95], [1.28, 7.19, 2.68], [6.53, 3.93, 5.46], [8.61, 1.89, 4.64], [7.4, 9.44, 5.83], [2.23, 1.44, 3.16], [8.74, 9.16, 5.12], [3.23, 7.86, 7.67], [0.51, 8.5, 2.65], [4.53, 0.04, 0.89], [0.82, 2.46, 1.4], [3.97, 7.72, 0.22], [3.64, 2.69, 8.93], [5.57, 5.72, 6.82], [6.02, 0.87, 3.11], [0.39, 3.76, 1.84], [3.24, 3.16, 1.74], [1.8, 2.62, 3.94], [4.11, 3.5, 2.94], [9.27, 3.3, 4.64], [5.65, 3.36, 7.74], [2.35, 9.33, 9.22], [1.21, 6.16, 9.34], [5.75, 2.87, 5.12]], "H": [[9.11, 7.52, 9.25], [2.82, 4.08, 1.34], [0.41, 0.0, 0.31], [6.43, 0.52, 7.57], [3.47, 7.51, 6.67], [0.65, 6.34, 2.45], [8.01, 6.88, 4.16], [7.38, 4.65, 7.3], [7.5, 2.0, 9.2], [9.22, 7.1, 5.77], [5.08, 8.82, 6.87], [0.6, 0.37, 8.39], [9.04, 6.78, 1.68], [9.54, 6.02, 4.05], [0.51, 6.27, 0.35], [2.69, 8.95, 1.48], [7.44, 3.95, 9.05], [4.36, 5.18, 0.43], [9.15, 4.37, 6.54], [2.53, 1.27, 1.06], [1.85, 0.44, 9.43], [2.04, 7.19, 1.9], [7.9, 1.95, 5.46], [5.01, 0.63, 6.58], [2.7, 3.02, 9.37], [0.53, 8.87, 1.63], [8.5, 5.36, 9.03], [4.45, 6.17, 2.22], [3.95, 2.82, 1.01], [8.6, 6.71, 7.81], [3.96, 0.11, 7.88], [4.65, 7.38, 0.99], [2.14, 5.79, 9.76], [2.96, 7.42, 3.8], [5.14, 9.42, 8.74], [1.11, 4.56, 1.67], [3.1, 5.21, 8.22], [9.21, 3.63, 8.54], [3.76, 1.62, 9.03], [7.3, 6.42, 5.77], [0.8, 5.4, 8.66], [7.0, 0.51, 5.32]], "Si": [[7.56, 1.76, 3.01], [5.14, 6.6, 4.26], [9.5, 1.18, 0.74], [5.9, 8.4, 5.75], [4.89, 2.04, 3.77], [7.8, 4.36, 4.17], [8.58, 8.85, 3.19], [6.76, 6.7, 1.67], [1.52, 7.77, 8.41], [5.86, 6.77, 8.4], [8.48, 4.4, 1.47], [2.19, 0.57, 6.46], [5.58, 4.23, 2.14], [5.12, 2.08, 6.59], [1.71, 4.43, 6.04], [1.09, 0.14, 3.8]]}}, "density": {"method": "It's an input.", "g_per_cm3": 2.36}, "pressure": {"method": "The static pressure at that density, in r²SCAN+rVV10 by our DFT code.", "known_error": "It was within 1.5 GPa of VASP's in 19 films. It depends on the quench, and isn't a prediction of a deposited film's stress.", "caution": "Some of these results are doubtful; see the notes after them.", "gpa": 13.0, "notes_on_the_results": {"caution": ["At this density the quenched network is strongly compressed, so the values below aren't those of a film that is free of stress."]}}, "thermal_conductivity": {"method": "Calculated by the harmonic theory of Allen and Feldman, in r²SCAN+rVV10 without spin, by our plane-wave PAW DFT code. That relaxed the cell's atoms again at its volume, to 0.003 eV/Å, and found its force constants by perturbation theory, at 500 eV and the k-point (¼, ¼, ¼). They were interpolated to 4×4×4 wavevectors, with the long-ranged forces of the Born charges. A mode's diffusivity sums its couplings to the others by the heat flux, and we gave that sum's delta function a Gaussian's standard deviation of 2.2 meV, which is four spacings of the lower half of the modes. The modes have Bose–Einstein statistics, and the structure is frozen at every temperature. Anharmonicity, the long free paths of sound waves, any electrons' heat and a film's interfaces are left out.", "known_error": "It failed its check, and can read far too low. For 17 films of silicon nitride, silicon and carbon at room temperature, it gave a median 0.7 of the measured value, and 0.4 to 1.0 for eight in ten. It told them apart no better than one constant does. Hydrogenated silicon came out at a third of the measured value, and a bulk diamond-like carbon at under a tenth. Three carbon films read 0.8 to 1.5 at room temperature, and 0.4 to 0.9 at 100 K.", "cautions": ["Some of these results are doubtful; see the notes after them."], "at_300_k_w_per_m_k": 1.01, "along_x_y_and_z_at_300_k_w_per_m_k": [1.1, 0.913, 1.02], "by_temperature_w_per_m_k": {"100 K": 0.379, "150 K": 0.602, "200 K": 0.776, "250 K": 0.908, "300 K": 1.01, "400 K": 1.15, "500 K": 1.24, "600 K": 1.29}, "notes_on_the_results": {"cautions": ["In this cell, halving or doubling the Gaussian changes the value at 100 K by 18%."]}}, "dielectric_response": {"method": "Perturbation theory in r²SCAN+rVV10 by our DFT code, on a shifted 2×2×2 mesh, with the ions' part from the harmonic modes at Γ. One soft mode can dominate that part in a cell.", "known_error": "These weren't checked against measurements, and defect levels in a quenched cell's gap can inflate them. In 16 cells the electronic constant was a median 7% above that of a method in VASP, and the static one 11%.", "electronic_dielectric_constant": 8.02, "static_dielectric_constant": 10.6, "mean_born_charges_e": {"B": 0.98, "C": -0.84, "H": -0.01, "Si": 2.45}}, "run_times": ["r²SCAN+rVV10 relaxation, perturbation theory with a field and Allen–Feldman sums in our DFT code (130 atoms): 588 s on 16 vCPUs (AMD EPYC)."]}